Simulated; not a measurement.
{"formula": "BiAlCl6", "space_group": "P2_1/c", "property": "Bader charges", "method": {"name": "r²SCAN+rVV10, with Bader's analysis of the density", "program": "our DFT code", "known_error": "In our tests on over 100 crystals, our DFT code's and VASP's mean charges of an element differed by 0.01 e in the median, and by about 0.3 e at most, in perchlorates, where our DFT code's match a calculation with all the electrons."}, "notes": ["Sites are numbered by element in the order of the structure's list, and are given only where an element's atoms differ by 0.05 e or more.", "A Bader charge is not an oxidation state: in a salt it's usually smaller, and in an alloy it also counts how the atoms share the space.", "Our own script averages the atoms' charges, and gives any maximum of the density on a bond between two like atoms of a non-metal or metalloid to those atoms.", "The values leave out spin–orbit coupling.", "The remaining notes are on the crystal's structure and ground state.", "Without spin–orbit coupling, the gap in r²SCAN+rVV10 of a compound of Pb, Bi or Po can be far wider than the real one, as it is in PbTe and Bi₂Te₃.", "With spin–orbit coupling a gap in r²SCAN+rVV10 is usually too narrow, so it needn't be nearer the real one than the gap without."], "values": {"mean_charges_e": {"Bi": 1.74, "Al": 2.46, "Cl": -0.7}, "charges_of_unlike_sites_e": {"Cl1": -0.51, "Cl2": -0.56, "Cl3": -0.77, "Cl4": -0.77, "Cl5": -0.78, "Cl6": -0.81}, "mean_basin_volumes_Å3": {"Bi": 20.8, "Al": 4.5, "Cl": 32.8}}, "structure": {"cell": {"a": 7.638, "b": 11.821, "c": 10.083, "beta": 93.3}, "sites": [["Bi", "4e", 0.1896, 0.0375, 0.1518], ["Al", "4e", 0.5014, 0.2296, 0.7769], ["Cl", "4e", 0.0171, 0.571, 0.178], ["Cl", "4e", 0.009, 0.6379, 0.5432], ["Cl", "4e", 0.2539, 0.2109, 0.6665], ["Cl", "4e", 0.2814, 0.6632, 0.8261], ["Cl", "4e", 0.4799, 0.5938, 0.1752], ["Cl", "4e", 0.506, 0.1304, 0.9555]], "relaxed_in": "r²SCAN+rVV10", "starting_structure": "a measured one from the Crystallography Open Database"}, "ground_state": {"method": "r²SCAN+rVV10", "program": "our DFT code", "energy_above_hull_meV_per_atom": 12, "magnetic_order": "none"}, "notes_on_the_results": {"notes": ["The basins leave out 2% of the cell, where the density is under 0.001 electrons per bohr³."]}, "run_times": {"this_property": ["Our DFT code, r²SCAN+rVV10 single point with Bader charges (32 atoms, 54 k-points): 30 s on 16 vCPUs (AMD EPYC)."]}}